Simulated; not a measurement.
{"formula": "C10H8ClMnN3O2", "space_group": "P-1", "property": "band gap", "method": {"name": "HSE06, without phonons or spin–orbit coupling", "program": "dft", "known_error": "We have no test on such magnets, and in our tests on 44 magnetic insulators of 3d metals HSE06 missed the measured gap by 0.7 eV on average."}, "notes": ["Excitations within a partly filled d shell can absorb light far below this gap.", "Coordinates of k are in the reciprocal axes of the conventional cell.", "The remaining notes are on the crystal's structure and ground state.", "r²SCAN+rVV10 can choose the wrong magnetic order, or give one to a crystal that really has none."], "values": {"band_gap_eV": 3.45, "gap_type": "indirect, but nearly direct", "valence_top_at": "Γ", "conduction_bottom_at": "zone-boundary point k = (0, 0.5, −0.5)", "least_direct_gap_eV": 3.47, "least_direct_gap_at": "zone-boundary point k = (0, 0.5, −0.5)"}, "structure": {"cell": {"a": 7.767, "b": 8.437, "c": 9.013, "alpha": 91.5, "beta": 103.46, "gamma": 109.88}, "sites": [["Mn", "2i", 0.057, 0.1976, 0.118], ["C", "2i", 0.0596, 0.2264, 0.4605], ["C", "2i", 0.092, 0.7184, 0.6183], ["C", "2i", 0.1057, 0.2237, 0.6188], ["C", "2i", 0.22, 0.6639, 0.5637], ["C", "2i", 0.2297, 0.4774, 0.0249], ["C", "2i", 0.2566, 0.175, 0.6858], ["C", "2i", 0.2995, 0.1327, 0.4363], ["C", "2i", 0.3306, 0.6287, 0.6929], ["C", "2i", 0.3388, 0.6431, 0.9725], ["C", "2i", 0.357, 0.1303, 0.5935], ["O", "2i", 0.0826, 0.371, 0.9368], ["O", "2i", 0.297, 0.4525, 0.1599], ["N", "2i", 0.1231, 0.7163, 0.7708], ["N", "2i", 0.1541, 0.1791, 0.3701], ["N", "2i", 0.2686, 0.6623, 0.8139], ["H", "2i", 0.0276, 0.2614, 0.6892], ["H", "2i", 0.23, 0.6494, 0.447], ["H", "2i", 0.2928, 0.1694, 0.8086], ["H", "2i", 0.3369, 0.7484, 0.0446], ["H", "2i", 0.37, 0.096, 0.3583], ["H", "2i", 0.4476, 0.5836, 0.7098], ["H", "2i", 0.4767, 0.0929, 0.6423], ["H", "2i", 0.4859, 0.6533, 0.9893], ["Cl", "2i", 0.2379, 0.0241, 0.055]], "relaxed_in": "r²SCAN+rVV10", "starting_structure": "a measured one from the Crystallography Open Database"}, "ground_state": {"method": "r²SCAN+rVV10", "program": "dft", "energy_above_hull_meV_per_atom": 226, "band_gap_eV": 1.94, "magnetic_order": "antiferromagnetic"}, "notes_on_the_results": {"notes": ["The remaining notes are on the crystal's structure and ground state.", "Its volume ends 6% smaller than in the measured structure from which it began. The calculation leaves out thermal and zero-point expansion."]}, "run_times": {"this_property": ["HSE06 single point with band energies (50 atoms, 18 k-points, bands at 6 k-points, spin-polarised): 93 s on 32 vCPUs (AMD EPYC)."]}}